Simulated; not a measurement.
{"formula": "LaY3O6", "space_group": "Ia-3", "property": "barrier to an ion's migration", "of": {"ion": "La", "charge": 3, "mechanism": "vacancy", "path": "the easiest"}, "method": {"name": "a search for hops in the learned potential PET-MAD, which gave no path to be calculated in r²SCAN", "program": "UPET 0.3.1 and ASE 3.30", "known_error": "Ions with a charge of over 2, whose supercells err more, weren't tested against measurements, but plain r²SCAN missed 15 measured barriers of other vacancies by 0.12 eV on average."}, "notes": ["The search ran in the learned potential PET-MAD, in a supercell of 80 atoms that repeats every 10.8 Å, with the crystal's lattice held. The potential has no notion of charge.", "Every barrier, place, length and energy here, but the perfect crystal's, comes from structures that the learned potential relaxed and DFT didn't.", "Within one search, any second potential only recalculates the energies, with no atom moved, and its figures aren't given here.", "The remaining notes are on the crystal's structure and ground state.", "The gap in r²SCAN is typically 20 to 30% too narrow, by our tests."], "values": {"barrier_eV": null}, "structure": {"cell": {"a": 10.801}, "sites": [["La", "8a", 0, 0, 0], ["Y", "24d", 0.2787, 0, 0.25], ["O", "48e", 0.1046, 0.1466, 0.6312]], "relaxed_in": "r²SCAN", "starting_structure": "an ordered model of a disordered alloy, made by putting other elements into a structure from the Materials Project or the Crystallography Open Database and relaxing it with the learned potential PET-OMat"}, "ground_state": {"method": "r²SCAN", "program": "dft", "energy_above_hull_meV_per_atom": 26, "magnetic_order": "none"}, "notes_on_the_results": {"notes": ["No barrier is given, since the search in the learned potential found no path through the crystal among the hops of up to 8.3 Å that it screened. It dropped 2 of those, for lying over about 5 eV halfway or for sliding to another resting place. Longer hops weren't tried."]}, "run_times": {"this_property": ["The learned potential PET-MAD, relaxations and nudged elastic bands for a vacancy's hops (79 atoms, minima and saddles relaxed again with 319 atoms): 58 s on 16 vCPUs (AMD EPYC)."]}}